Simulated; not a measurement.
{"formula": "C4H12Cl2FeO4", "space_group": "P2_1/c", "property": "altermagnetism and spin splitting", "method": {"name": "r²SCAN+rVV10", "program": "dft", "known_error": "Its classing of a given order agreed with a second analysis for all 137 antiferromagnets in our tests, and r²SCAN overstated the largest splitting by 40% in the one metal that we set against photoemission (Yang et al., arXiv:2405.12575)."}, "notes": ["These values belong to the calculated collinear order, which may well not be the real one, and another order would have others.", "In the calculated order, spins are opposed in all of the Fe–Fe pairs at 6.10 Å and in none at 6.78 Å. The real crystal's pattern can be another.", "The splittings leave out spin–orbit coupling, and are between each band and the same band of the other spin at its k-point. Bands are paired in order of energy, which understates a splitting where they cross.", "A mean splitting is over a k-mesh with points where symmetry allows no splitting, which in our tests made it typically 5% too low, and can hide most of a small one.", "The remaining notes are on the crystal's structure and ground state.", "Without a U, the gap in r²SCAN+rVV10 of a compound with moments on an open d shell can be several times too narrow.", "r²SCAN+rVV10 can choose the wrong magnetic order, or give one to a crystal that really has none."], "caution": "Some of these results are doubtful; see the notes after them.", "structure": {"cell": {"a": 6.777, "b": 9.263, "c": 7.947, "beta": 118.72}, "sites": [["Fe", "2a", 0, 0, 0], ["H", "4e", 0.0634, 0.0891, 0.3435], ["H", "4e", 0.1084, 0.5774, 0.858], ["H", "4e", 0.2642, 0.2073, 0.8661], ["H", "4e", 0.3294, 0.5143, 0.223], ["H", "4e", 0.4726, 0.6218, 0.7541], ["H", "4e", 0.4485, 0.704, 0.4487], ["C", "4e", 0.4082, 0.1384, 0.9515], ["C", "4e", 0.4711, 0.0516, 0.8241], ["O", "4e", 0.1178, 0.0106, 0.2935], ["O", "4e", 0.3449, 0.0439, 0.0615], ["Cl", "4e", 0.0638, 0.7389, 0.0274]], "relaxed_in": "r²SCAN+rVV10", "starting_structure": "a measured one from the Crystallography Open Database"}, "values": {"is_altermagnet": true, "largest_spin_moment_within_a_sphere_μB": 3.42, "wave_type": "d", "mean_splitting_in_the_top_1_eV_of_filled_states_eV": 0.001, "mean_splitting_in_the_bottom_1_eV_of_empty_states_eV": 0.0, "largest_splitting_in_those_filled_states_eV": 0.003, "is_clearly_below_other_sorts_of_order": false, "best_other_order_less_best_altermagnet_meV_per_magnetic_atom": 0.1}, "ground_state": {"method": "r²SCAN+rVV10", "program": "dft", "energy_above_hull_meV_per_atom": 125, "magnetic_order": "antiferromagnetic"}, "notes_on_the_results": {"notes": ["It is an altermagnet, of d-wave type. No translation or inversion takes one spin's atoms to the other's, but a twofold screw rotation does. So the two spins' bands are split, with a sign that changes across two surfaces through Γ. Of the orders that were searched, the best that isn't an altermagnet lies within 0.5 meV per Fe of it, which is too close to rank. That compares the best order of each sort on the structure and k-points of the search's rougher runs, and so leaves out what each gains by relaxing. An order that alternates from cell to cell is no altermagnet. For each of the 7 distinct ways to double the cell, the one that is most like this order was also run, with no atom moved from this order's own relaxed structure. The lowest of those, which alternates across the (100) planes, lies within 0.5 meV per Fe of it, which is too close to rank. The energy that is given for the best other order counts the lowest of the doubled cells too."]}, "run_times": {"this_property": ["r²SCAN+rVV10 single point, 8 runs (spin-polarised): from 41 s (46 atoms, 64 k-points) to 90 s (92 atoms, 32 k-points) on 16 vCPUs (AMD EPYC), summing to 8.7 min."]}}